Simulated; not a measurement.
{"material": "amorphous SiO₂/largely crystalline HfO₂ with an oxide layer of 50% Be and 50% Ra", "family": "dipole layers between amorphous silica and largely crystalline hafnia", "design": {"dopant": "Ra", "codopant": "Be", "share": 50}, "added_cations_1e14_per_cm2": {"Be": 3.63, "Ra": 3.63}, "method": "Learned potentials made this structure. NEP89 quenched the two films, and PET-MAD relaxed them, and then, with every mass set to 25 u, melted the middle of the stack at 5000 K, held it at 3200 K for 4.5 ps, cooled it to 1400 K in 9 ps and then to 100 K, and relaxed it. r²SCAN at 500 eV (PAW, Γ point, dipole correction) then relaxed it for up to 12 steps, towards 0.12 eV/Å. Atoms tagged 0 stayed where the potentials put them, and those tagged 2 moved as one body. The undoped stacks' and crystalline oxides' values were calculated beforehand in the DFT code, with the same PAW files. A threshold shift is the vacuum step of a blank, which is the same stack with a layer of HfO₂, less this stack's.", "check_against_measurements": "This method missed its check: for six elements, differences between mean shifts were 0.32 V off, where 0.25 was allowed and predicting no change gives 0.44. That supports a large change's direction, and not its size. The other quantities are unchecked. No measured shift was compared for Be. No measured shift was compared for Ra.", "limits": "There is no silicon channel, gate metal or fixed charge, and the layer was put at the interface by hand. The potentials have no explicit long-range electrostatics. PET-MAD's energies favour large dipoles more than r²SCAN's do, so it probably exaggerates differences between layers. The slab's free faces can set its gap. The melt's height is fixed by an assumed volume for each oxide, which the added thickness mostly repeats.", "note": "This is one small glass. Its step scatters from glass to glass by 0.6 to 1.2 V, depending on the layer, so only the mean of many is a prediction. A state's shares are as the DFT code divides it among the atoms, and another division would give other shares.", "zero_of_the_shifts": "The blank only adds HfO₂ to HfO₂, which should shift nothing, yet its vacuum step lies 0.26 ± 0.05 V from that of the stack with no layer, for an unknown cause. So the zero of these shifts is unsure by about that much, and those from the blank were mostly more negative than the measured ones.", "threshold_shift_of_all_cells_V": {"mean": -0.628, "standard_error": 0.077, "cells": 128, "mean_from_the_stack_with_no_layer": -0.363}, "r2SCAN": {"vacuum_step_hafnia_less_silica_eV": -1.01, "slab_gap_eV": 3.987, "highest_filled_state_shares": {"Si": 0.04, "O": 0.95, "Hf": 0.0, "Ra": 0.01, "Be": 0.0}, "lowest_empty_state_shares": {"Si": 0.0, "O": 0.41, "Hf": 0.59, "Ra": 0.0, "Be": 0.0}, "threshold_shift_V": -0.499, "largest_force_left_eV_per_angstrom": 0.12, "dopants": {"Be": {"effective_coordination_number": 3.31, "oxygen_bond_angstrom": 1.588, "share_of_its_oxygens_on_Si": 0.5, "share_of_its_oxygens_on_Hf": 0.64}, "Ra": {"effective_coordination_number": 6.74, "oxygen_bond_angstrom": 2.873, "share_of_its_oxygens_on_Si": 0.54, "share_of_its_oxygens_on_Hf": 0.67}}, "Si_O_Si_bridges": 41, "oxygens_on_one_Si": 14, "O_O_bonds": 0}, "structure_from_the_learned_potentials": {"cell_angstrom": [10.5, 10.5, 29.0], "elements": "Si O O O O O O Si O Si O O Si O Si Si O O O O O O O Si O Si Si Si O Si O O Si O Si O O O Si Si O O O O O O Si Si O O O O O O Si Si O O O O O Si Si O O O O Si O Si O Si O Hf Hf O Hf Hf Hf O O Hf Hf O O Hf Hf O Hf O O O O O O O Hf O Hf Hf O O O Hf O O O O O O Hf O O Hf O O O Hf O O O Hf O O O Hf O Hf O O O O O O O Hf Hf O Hf Hf O O O O Ra Ra Be O Ra O O Be Be O O O Be O Ra O", "tags": "0001010101010001011001101010100111000001011010011110001100101100101111101222212122212212112121222111122122112211111112222221122111212121122121111111111111111111", "positions_angstrom": [[4.192, 7.309, 6.393], [10.113, 2.678, 7.069], [5.676, 0.878, 5.271], [8.688, 2.976, 11.486], [7.445, 2.252, 6.776], [10.478, 1.485, 12.682], [2.158, 2.069, 6.547], [8.975, 1.558, 12.237], [2.629, 6.923, 6.165], [3.238, 0.771, 15.141], [1.363, 6.406, 8.493], [4.011, 6.091, 9.762], [7.486, 5.762, 8.727], [6.693, 7.176, 8.614], [5.198, 10.013, 6.09], [7.882, 0.415, 9.765], [8.448, 8.192, 6.526], [7.552, 5.102, 10.23], [7.991, 1.4, 13.549], [10.499, 6.681, 6.126], [5.989, 3.708, 5.403], [4.134, 2.867, 9.986], [1.103, 7.504, 12.668], [3.377, 1.341, 7.343], [2.074, 0.543, 16.235], [1.363, 6.176, 6.865], [2.746, 0.916, 12.178], [5.959, 2.256, 6.153], [8.5, 0.314, 11.262], [1.162, 3.162, 7.229], [6.44, 9.789, 7.111], [1.673, 4.858, 13.317], [2.387, 6.479, 9.786], [2.312, 7.982, 10.393], [8.837, 1.728, 7.373], [5.156, 6.067, 6.033], [8.263, 9.516, 8.929], [6.666, 4.734, 7.773], [5.213, 7.354, 9.231], [0.816, 5.912, 12.34], [4.788, 8.552, 5.486], [0.026, 5.475, 15.272], [7.311, 4.744, 12.949], [4.737, 2.256, 7.253], [0.764, 2.918, 15.02], [1.644, 3.34, 8.784], [6.424, 5.077, 6.179], [1.216, 4.471, 14.838], [2.38, 1.27, 13.748], [4.39, 1.102, 11.892], [1.586, 5.566, 10.929], [8.926, 6.031, 8.044], [8.643, 1.626, 8.981], [3.774, 10.405, 6.759], [5.264, 1.966, 10.753], [8.421, 1.181, 15.121], [4.245, 7.67, 7.99], [7.83, 5.786, 5.678], [5.422, 8.247, 10.516], [1.404, 4.589, 6.542], [2.327, 9.889, 12.048], [2.424, 8.268, 11.99], [8.938, 6.659, 6.533], [8.978, 0.225, 6.761], [3.958, 9.856, 14.897], [2.813, 1.052, 8.84], [9.778, 5.634, 12.675], [2.585, 2.391, 9.716], [2.031, 1.968, 11.173], [7.492, 4.058, 11.491], [10.053, 0.832, 15.156], [8.029, 9.513, 7.319], [4.989, 7.506, 15.287], [9.616, 1.763, 23.303], [4.368, 9.597, 22.202], [0.87, 8.158, 23.726], [6.117, 1.762, 23.303], [2.002, 6.235, 17.214], [9.616, 7.013, 23.302], [0.13, 6.536, 17.904], [2.618, 8.48, 21.909], [7.866, 9.6, 22.205], [2.618, 7.01, 23.299], [2.499, 4.719, 15.772], [0.864, 5.717, 23.668], [0.867, 4.346, 22.2], [6.683, 8.327, 19.12], [7.862, 5.719, 23.675], [2.806, 2.653, 19.787], [0.617, 9.614, 20.088], [7.868, 2.912, 23.729], [10.202, 0.27, 17.69], [6.118, 3.232, 21.914], [8.33, 4.588, 19.492], [7.869, 8.161, 23.729], [4.367, 8.158, 23.728], [7.866, 4.349, 22.203], [5.959, 2.871, 18.0], [0.646, 1.849, 16.904], [6.295, 1.162, 19.472], [7.75, 9.987, 20.028], [2.618, 3.23, 21.908], [4.365, 2.909, 23.727], [6.331, 6.522, 16.32], [7.862, 0.47, 23.678], [9.605, 0.51, 21.718], [4.774, 8.268, 19.875], [4.257, 1.369, 19.71], [0.87, 2.908, 23.727], [2.613, 0.505, 21.717], [4.212, 6.229, 19.52], [7.222, 8.331, 17.13], [2.426, 7.839, 16.169], [4.364, 3.545, 16.829], [2.538, 7.073, 18.966], [7.736, 7.053, 14.672], [6.027, 10.279, 18.082], [0.868, 9.596, 22.201], [9.616, 8.484, 21.914], [6.113, 0.509, 21.717], [0.864, 0.467, 23.67], [4.367, 4.347, 22.2], [2.614, 5.755, 21.716], [7.571, 10.416, 15.649], [5.419, 4.764, 15.7], [6.118, 7.01, 23.302], [6.111, 5.758, 21.716], [7.969, 3.533, 17.744], [0.752, 1.91, 19.645], [5.89, 6.497, 18.353], [4.368, 0.467, 23.673], [8.138, 1.891, 19.137], [6.118, 8.483, 21.914], [4.099, 4.219, 20.124], [9.605, 5.759, 21.716], [8.622, 5.384, 14.393], [9.716, 0.418, 19.63], [9.617, 3.234, 21.914], [2.618, 1.76, 23.3], [9.66, 6.007, 19.593], [4.367, 5.716, 23.672], [8.328, 7.412, 19.651], [2.501, 2.701, 17.801], [0.768, 4.469, 20.043], [9.865, 8.498, 16.069], [4.465, 5.158, 13.114], [6.831, 9.805, 16.817], [4.174, 2.03, 15.498], [2.775, 9.625, 18.597], [10.09, 3.344, 17.818], [3.7, 5.226, 17.826], [0.144, 3.307, 19.276], [0.556, 1.604, 14.063], [6.113, 3.154, 11.443], [7.967, 5.163, 16.448], [3.68, 7.689, 12.791], [3.697, 8.334, 15.324], [6.292, 0.912, 10.013], [5.959, 9.076, 12.857], [8.208, 2.501, 15.988]]}, "structure_after_r2SCAN": {"cell_angstrom": [10.5, 10.5, 29.0], "elements": "Si O O O O O O Si O Si O O Si O Si Si O O O O O O O Si O Si Si Si O Si O O Si O Si O O O Si Si O O O O O O Si Si O O O O O O Si Si O O O O O Si Si O O O O Si O Si O Si O Hf Hf O Hf Hf Hf O O Hf Hf O O Hf Hf O Hf O O O O O O O Hf O Hf Hf O O O Hf O O O O O O Hf O O Hf O O O Hf O O O Hf O O O Hf O Hf O O O O O O O Hf Hf O Hf Hf O O O O Ra Ra Be O Ra O O Be Be O O O Be O Ra O", "tags": "0001010101010001011001101010100111000001011010011110001100101100101111101222212122212212112121222111122122112211111112222221122111212121122121111111111111111111", "positions_angstrom": [[4.192, 7.309, 6.393], [10.113, 2.678, 7.069], [5.676, 0.878, 5.271], [8.764, 3.038, 11.332], [7.445, 2.252, 6.776], [10.604, 1.562, 12.515], [2.158, 2.069, 6.547], [9.09, 1.662, 12.13], [2.629, 6.923, 6.165], [3.456, 0.995, 15.0], [1.363, 6.406, 8.493], [4.061, 6.058, 9.702], [7.486, 5.762, 8.727], [6.693, 7.176, 8.614], [5.198, 10.013, 6.09], [7.898, 0.417, 9.762], [8.448, 8.192, 6.526], [7.536, 5.139, 10.225], [8.169, 1.636, 13.483], [10.499, 6.681, 6.126], [5.989, 3.708, 5.403], [4.218, 2.869, 9.867], [1.082, 7.577, 12.518], [3.377, 1.341, 7.343], [2.327, 0.816, 16.137], [1.363, 6.176, 6.865], [2.8, 0.98, 12.09], [5.959, 2.256, 6.153], [8.523, 0.362, 11.259], [1.162, 3.162, 7.229], [6.44, 9.789, 7.111], [1.848, 5.036, 13.195], [2.456, 6.497, 9.746], [2.495, 7.984, 10.408], [8.837, 1.728, 7.373], [5.156, 6.067, 6.033], [8.263, 9.516, 8.929], [6.666, 4.734, 7.773], [5.213, 7.354, 9.231], [0.882, 5.966, 12.217], [4.788, 8.552, 5.486], [0.152, 5.646, 15.088], [7.382, 4.763, 12.901], [4.737, 2.256, 7.253], [0.916, 3.1, 14.808], [1.644, 3.34, 8.784], [6.424, 5.077, 6.179], [1.365, 4.656, 14.7], [2.485, 1.394, 13.644], [4.436, 1.083, 11.789], [1.639, 5.585, 10.83], [8.926, 6.031, 8.044], [8.643, 1.626, 8.981], [3.774, 10.405, 6.759], [5.312, 1.978, 10.688], [8.696, 1.366, 15.011], [4.245, 7.67, 7.99], [7.83, 5.786, 5.678], [5.427, 8.189, 10.558], [1.404, 4.589, 6.542], [2.202, 10.016, 11.893], [2.412, 8.408, 11.979], [8.938, 6.659, 6.533], [8.978, 0.225, 6.761], [4.175, 10.103, 14.696], [2.813, 1.052, 8.84], [9.864, 5.601, 12.512], [2.649, 2.434, 9.677], [2.131, 2.11, 11.149], [7.53, 4.063, 11.457], [10.309, 0.96, 14.969], [8.029, 9.513, 7.319], [5.191, 7.714, 15.049], [9.952, 2.145, 23.117], [4.704, 9.978, 22.016], [1.205, 8.539, 23.541], [6.452, 2.143, 23.118], [2.245, 6.503, 16.995], [9.952, 7.394, 23.116], [0.365, 6.819, 17.673], [2.954, 8.862, 21.724], [8.201, 9.981, 22.02], [2.953, 7.391, 23.113], [2.641, 4.894, 15.639], [1.199, 6.098, 23.483], [1.203, 4.728, 22.015], [6.973, 8.562, 18.959], [8.198, 6.101, 23.49], [3.135, 2.873, 19.665], [0.966, 9.97, 19.931], [8.204, 3.293, 23.543], [10.431, 0.546, 17.521], [6.453, 3.614, 21.728], [8.62, 4.911, 19.332], [8.204, 8.542, 23.544], [4.702, 8.539, 23.542], [8.201, 4.731, 22.018], [6.267, 3.108, 17.808], [0.842, 2.086, 16.694], [6.614, 1.416, 19.278], [8.077, 10.282, 19.848], [2.953, 3.611, 21.723], [4.7, 3.29, 23.542], [6.538, 6.782, 16.128], [8.198, 0.852, 23.492], [9.941, 0.892, 21.532], [5.069, 8.519, 19.718], [4.602, 1.601, 19.548], [1.205, 3.29, 23.541], [2.948, 0.887, 21.531], [4.44, 6.511, 19.303], [7.52, 8.524, 16.953], [2.58, 8.012, 15.817], [4.62, 3.767, 16.684], [2.801, 7.385, 18.711], [7.928, 7.193, 14.454], [6.346, 10.499, 17.917], [1.203, 9.978, 22.015], [9.951, 8.866, 21.728], [6.448, 0.89, 21.532], [1.199, 0.848, 23.485], [4.702, 4.728, 22.015], [2.949, 6.137, 21.53], [7.831, 10.606, 15.496], [5.617, 5.0, 15.527], [6.453, 7.391, 23.117], [6.447, 6.14, 21.53], [8.277, 3.794, 17.639], [1.062, 2.237, 19.533], [6.141, 6.772, 18.169], [4.703, 0.848, 23.488], [8.447, 2.207, 19.032], [6.454, 8.864, 21.728], [4.398, 4.509, 19.935], [9.94, 6.141, 21.531], [8.743, 5.475, 14.266], [10.041, 0.729, 19.461], [9.952, 3.615, 21.728], [2.953, 2.142, 23.115], [9.968, 6.321, 19.398], [4.702, 6.097, 23.486], [8.609, 7.691, 19.55], [2.828, 2.964, 17.698], [1.068, 4.833, 19.864], [10.157, 8.709, 15.741], [4.61, 5.476, 13.102], [7.131, 9.99, 16.673], [4.378, 2.282, 15.307], [3.116, 9.917, 18.384], [10.424, 3.644, 17.673], [3.96, 5.504, 17.609], [0.521, 3.631, 19.099], [0.742, 1.751, 13.88], [6.167, 3.139, 11.408], [8.119, 5.341, 16.29], [3.579, 8.059, 13.035], [3.798, 8.469, 14.789], [6.313, 0.895, 9.959], [6.184, 9.28, 12.864], [8.636, 2.67, 15.93]]}, "run_times": ["melt and quench of 2 cells with the learned potential PET-MAD, 64 runs (160 atoms): 2,158 to 6,108 s each on 4 vCPUs (AMD EPYC, Intel Xeon).", "r²SCAN relaxation, 128 runs (160 atoms): 242 to 1,417 s each on 16 vCPUs (AMD EPYC, Intel Xeon).", "HSE06 single point, 4 runs (160 atoms): 644 to 973 s each on 16 vCPUs (AMD EPYC, Intel Xeon)."]}